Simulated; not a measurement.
{"formula": "Ni4BiSb12", "space_group": "Im-3", "property": "Mössbauer parameters", "of": {"nucleus": "121Sb"}, "method": {"name": "r²SCAN", "program": "dft", "known_error": "In our tests its isomer shifts missed 16 measured ones by 0.5 mm/s on average, and its quadrupole couplings missed 83 measured ones of various elements, three of them Sb's, by 10% in the median."}, "notes": ["The parameters are for atoms at rest. Velocities are for the γ ray of 37.13 keV. The coupling is eQVzz, for the ground level's tabulated quadrupole moment Q of −543 mb (Stone, IAEA, INDC(NDS)-0833, 2021).", "The isomer shift is against InSb, from the density at the nucleus by a straight line that is fitted to the measured shifts of 16 sites. In our tests that line put InSb itself at +0.47 mm/s, and not at zero. How well it ranks similar crystals hasn't been tested.", "Spin–orbit coupling is left out, which can move the gradients at and beside Bi and Sb. In our tests it moved some heavy elements' by next to nothing, and Bi's in Bi₂Se₃ by over half.", "Where the asymmetry is near 1, the signs and Vzz's axis say little."], "structure": {"cell": {"a": 9.26}, "sites": [["Ni", "8c", 0.25, 0.25, 0.25], ["Bi", "2a", 0, 0, 0], ["Sb", "24g", 0, 0.1574, 0.3345]], "relaxed_in": "r²SCAN", "starting_structure": "a calculated one from the Alexandria database"}, "values": {"sites": {"Sb": {"isomer_shift_mm_per_s": -1.83, "quadrupole_coupling_mm_per_s": -4.92, "Vzz_1e21_V_per_m2": 11.2, "asymmetry": 0.91, "Vzz_axis": "at 84° to its shortest bond (to Ni)"}}}, "ground_state": {"method": "r²SCAN", "program": "dft", "energy_above_hull_meV_per_atom": 81, "magnetic_order": "none"}, "notes_on_the_results": {"notes": ["By Löwdin's projections, Sb's valence shell holds 1.78 s and 3.28 p electrons, of which the p orbital along the axis of Vzz holds 1.01 electrons, and the two across it 1.14 each on average. These counts move charge from anions to cations, so they compare only between sites with like neighbours, and to about 0.03 electron. In our tests an imbalance of under 0.2 electron followed the gradient poorly. In a few test crystals an s electron was worth about −19 mm/s of shift, and a p electron +1."]}, "run_times": {"this_property": ["r²SCAN single point with electric field gradients (17 atoms, 8×8×8 k-mesh): 12 s on 16 vCPUs (AMD EPYC).", "r²SCAN single point with electric field gradients (17 atoms, 6×6×6 k-mesh): 41 s on 4 vCPUs (Intel Xeon).", "r²SCAN single point (17 atoms, 6×6×6 k-mesh): 59 s on 4 vCPUs (Intel Xeon).", "Together these used 9.9 vCPU-minutes."]}}